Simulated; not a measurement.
{"formula": "Ta5Fe4Ru", "space_group": "P4/mmm", "property": "magnetocrystalline anisotropy and orbital moments", "method": {"name": "r²SCAN with spin–orbit coupling, in the projected form, by second variation, summed by tetrahedra", "program": "dft", "known_error": "On 20 ferromagnetic metals in our tests, given their measured structures and orders, it had the measured easy direction for 16 and the anisotropy constant within a factor of two for 10, but another order can reverse its sign. r²SCAN has no unique form for spins that can tilt. On 60 random magnets with small cells, in the DFT code but with smearing, older PAW data and coarser k-meshes, the spin–orbit part in its multicollinear form, which we trust less, differed from the projected form's by a median of 21%, and had the other sign for 6. In the projected form, second variation came within 10% of self-consistent runs for 56 of the 58 of those that had both."}, "notes": ["The anisotropy field is 2K/M, the magnetic hardness is √(K/μ₀M²), and the bound on the energy product is for a coercivity as large as that field.", "With so heavy an element, second variation can be a third off a self-consistent result.", "The anisotropy is for 0 K, and includes the dipolar energy. We haven't tested the orbital moments against measurements.", "An element's sites are numbered as they come in the structure.", "The remaining notes are on the crystal's structure and ground state.", "r²SCAN puts the magnetic metals Cr, Fe and Co too low in energy beside many of their compounds, so one that has been made can seem unstable, most of all where that element is among its competing phases.", "r²SCAN can give a metal moments that are too large, or that the real one lacks, and can choose the wrong order."], "values": {"anisotropy_constant_MJ_per_m3": 2.55, "anisotropy_energy_meV_per_magnetic_atom": 0.58, "easy_axis": "c", "direction_is_clear_of_the_k_point_error": true, "anisotropy_field_T": 17, "magnetic_hardness_parameter": 4.85, "bound_on_the_energy_product_kJ_per_m3": 27, "spin_magnetisation_T": 0.37, "orbital_moments_μB": {"spins along c": {"Ta2": 0.001, "Ta3": 0.005, "Fe1": 0.047, "Fe2": 0.058, "Ru": -0.007}, "spins along a": {"Ta2": 0.003, "Ta3": 0.001, "Fe1": 0.047, "Fe2": 0.052, "Ru": 0.006}}}, "structure": {"cell": {"a": 3.079, "c": 15.477}, "sites": [["Ta", "1a", 0, 0, 0], ["Ta", "2g", 0, 0, 0.1967], ["Ta", "2g", 0, 0, 0.3934], ["Fe", "2h", 0.5, 0.5, 0.0983], ["Fe", "2h", 0.5, 0.5, 0.2983], ["Ru", "1d", 0.5, 0.5, 0.5]], "relaxed_in": "r²SCAN", "starting_structure": "a calculated one from the Alexandria database"}, "ground_state": {"method": "r²SCAN", "program": "dft", "energy_above_hull_meV_per_atom": 41, "magnetic_order": "ferromagnetic"}, "notes_on_the_results": {"notes": ["Spin–orbit coupling is added to the collinear state by second variation. In r²SCAN the spin moments within atomic spheres are Ta1 −0.31, Ta2 −0.26, Ta3 −0.13, Fe1 1.64, Fe2 1.78 μB. The magnetic atoms are taken to be those of Fe1 and Fe2.", "The easy axis is c. Spins at right angles to it, along a, cost 0.58 meV per magnetic atom more, so K = 2.55 MJ/m³, to within about 0.11 from the k-points and how they are summed.", "In meV per magnetic atom, the energy along a less that along c is made of +0.59 from spin–orbit coupling in second variation with smearing, +0.00 from removing the smearing and +0.00 from the dipolar fields between the atoms (without a sample's shape). Half the change in each element's spin–orbit energy is Ta +0.62, Fe −0.01, Ru −0.01. That splits what two elements cause together equally between them, and would add up to the first part if second order were exact.", "Orbital moments are means over a site's atoms, projected on orthogonalised (Löwdin) atomic orbitals, in second variation, and positive where parallel to the atom's spin.", "The dipolar part is summed over the spin density of the run without spin–orbit coupling. It leaves out each atom's field on itself, taking an atom to be all the points that lie nearest to it.", "In its projected form, r²SCAN sees the spin density only along the direction that is being tested, so a tilt of the spins away from that direction has no exchange field.", "The finest k-mesh has 7,776 points. The directions' energies are summed on it by tetrahedra, which have no smearing but converge more slowly with the k-mesh. The density, the spin and orbital moments and the elements' shares have a Gaussian smearing of 0.1 eV. The PAW data and the cutoff, of 561 eV, are the defaults of the DFT code."]}, "run_times": {"this_property": ["r²SCAN single point (10 atoms, 288 k-points, spin-polarised): 52 s on 4 vCPUs (Intel Xeon).", "NumPy and SciPy, dipolar sum over the spin density: 6 s on 4 vCPUs (Intel Xeon).", "r²SCAN single point with force-theorem magnetic anisotropy, continued from the converged state, 2 runs (10 atoms, 288 k-points, spin-polarised): 6.0 min (2,304-point k-mesh for the non-self-consistent bands) and 19 min (7,776-point k-mesh for the non-self-consistent bands) on 4 vCPUs (Intel Xeon).", "Together these used 1.7 vCPU-hours."]}}